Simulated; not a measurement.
{"formula": "Ca2CuScO3Se", "space_group": "P4/nmm", "property": "large polarons", "method": {"name": "r²SCAN, by Fröhlich's model and Feynman's solution of it, from the band masses, the Born charges and the vibrations at Γ", "program": "dft", "known_error": "In our tests on six simple semiconductors and halides, the electrons' coupling lay within 20% of the value that follows from measurements in five (listed by Devreese, arXiv:cond-mat/0004497) and was half of it in CuCl (whose measured phonon we took from memory), and holes, edges of d or f bands and compounds of Pb, Bi or Po weren't tested."}, "notes": ["The remaining notes are on the crystal's structure and ground state.", "r²SCAN puts Cu's and Ag's filled d levels too high, so such a compound's gap is typically 0.8 to 1.5 eV too narrow, and can close."], "caution": "Some of these results are doubtful; see the notes after them.", "structure": {"origin_choice": 2, "cell": {"a": 3.996, "c": 15.088}, "sites": [["Ca", "2c", 0.25, 0.25, 0.1944], ["Ca", "2c", 0.25, 0.25, 0.4166], ["Cu", "2a", 0.75, 0.25, 0], ["Sc", "2c", 0.25, 0.25, 0.6918], ["O", "2c", 0.25, 0.25, 0.5609], ["O", "4f", 0.75, 0.25, 0.2868], ["Se", "2c", 0.25, 0.25, 0.9002]], "relaxed_in": "r²SCAN", "starting_structure": "a calculated one from the Open Quantum Materials Database"}, "values": {"electron_frohlich_coupling": null, "electron_polaron_binding_meV": null, "electron_polaron_mass_m_e": null, "hole_frohlich_coupling": null, "hole_polaron_binding_meV": null, "hole_polaron_mass_m_e": null, "mean_longitudinal_polar_phonon_meV": null}, "ground_state": {"method": "r²SCAN", "program": "dft", "energy_above_hull_meV_per_atom": 87, "magnetic_order": "none"}, "notes_on_the_results": {"notes": ["A vibration at Γ is imaginary, at 113i cm⁻¹, so the crystal would distort. That vibration's kinetic energy is 50% Ca and 49% O. The model can't be solved with that vibration. ε∞, which doesn't depend on the vibrations, is 5.22."]}, "run_times": {"this_property": ["r²SCAN DFPT Γ-point phonons, permittivity and Born charges with their ground state (16 atoms, 64 k-points, further k-points of its own for the field's response): 96 s on 16 vCPUs (Intel Xeon).", "r²SCAN single point with band energies (16 atoms, 36 k-points, bands at 49 k-points): 35 s on 4 vCPUs (Intel Xeon).", "Together these used 28 vCPU-minutes."]}}